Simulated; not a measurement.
{"fragment": "Cu(CH3)", "formula": "CuCH3", "face": "θ-CuAl₂(101)", "about": "Part of a network of reactions for the thermal atomic layer deposition of CuAl2 on itself. The slab was cut from the crystal at rev-vdW-DF2's lattice (a = 6.044, c = 4.870 Å), and is 6.3 Å thick, with its lowest 42% of atoms held and Al and Cu outermost. In rev-vdW-DF2 its surface energy is 20% above that of the lowest face that was tried, (001), at chemical potentials midway between those of the film's equilibria with its two neighbouring solids. In rev-vdW-DF2's tests of this slab with Cl, CO and an adatom, a finer k-mesh than the energies' moved an energy of adsorption by up to 0.03 eV (2.5%), a wider cell (where the site was the same) by 0.01 eV (1.1%), and more held layers by 0.11 eV (10.4%), where the percentages are of those energies' mean size. By rev-vdW-DF2's static energies this ending would take up more Al even at the film's Al-poor limit, so a lone fragment here binds to a face that would probably be partly covered. The film is taken to be this form of the crystal, though it may grow in another, or be amorphous.", "method": "Plane-wave PAW DFT. rev-vdW-DF2 made the structures and vibrations, from starts that learned potentials proposed, and r²SCAN+rVV10, optB88-vdW and RPBE are single points on those structures. optB88-vdW is close kin to rev-vdW-DF2, so their agreement shows little, and RPBE has no dispersion, so it binds large fragments too weakly. A star marks what is adsorbed. Each fragment is alone in its cell on a clean face, where a film that grows is crowded and rough. Energies are electronic, with no zero-point energy unless they say so. The slab is Al48Cu24, with its lowest 30 atoms held, in a cell of 1.41 nm² by 22.5 Å, with a dipole correction. Its k-mesh is 2×2 shifted for structures and 3×3 shifted for energies, which are extrapolated from a Gaussian smearing of 0.2 eV. Each energy had a search for lower electronic states. rev-vdW-DF2's also tested for a magnet, and the other methods have spin only where it found one. Free molecules and solids were relaxed in rev-vdW-DF2 too, in cells and meshes of their own, and each method has one cutoff for them and the slab. Atoms count as bonded within 1.22 times the sum of their covalent radii plus 0.1 Å, and hollows of different stacking aren't told apart. Wavenumbers are with the slab held still, so by the reduced mass the stretch of a bond to one of its atoms is too low, by up to about half where that atom is much the lighter.", "search": "The learned potential PET-MAD relaxed 40 starts, which were made by docking it at random sites. It then tried 16 changes to the lowest. Another learned potential relaxed 96 more starts. DFT relaxed 2 of the proposed structures.", "known_errors": ["Against 9 binding energies of H, O and small molecules on Ru, Rh and Ir, derived from measurements, the mean absolute error was 0.33 eV (29% of the mean size) in rev-vdW-DF2, 0.49 (43%) in r²SCAN+rVV10, 0.33 (29%) in optB88-vdW and 0.29 (25%) in RPBE. In rev-vdW-DF2, all of them were too strong. RPBE's error is mostly that of NH₃ and two alkanes, which it binds too weakly or not at all. In rev-vdW-DF2, 7 differences between them of over 0.2 eV (0.61 on average) were 25% off, and 100% had the right sign. So rev-vdW-DF2 missed our pass mark (0.2 eV and 25%, with differences under 50% off and 85% right in sign). Trends between faces are barely tested. No measured case had a halogen, a precursor or a large ligand, or was on Mo or a compound.", "In all 26 whole reactions that were checked against tabulated enthalpies (of metal halides, carbonyls and RuO₄), all four methods put the way from the gaseous precursor to the film too far uphill, by a mean 1.6 to 1.9 eV a molecule (47% to 57% of the mean size). Their spread doesn't show this error, and how it's shared among the steps is unknown.", "A random 75 early fragments were searched again, about three times as hard and from another seed. In rev-vdW-DF2 that found a state over 0.1 eV lower (3% of a mean formation energy) in 6 of them, by at most 0.8 eV. The larger ones among them had had about 50 to 65 starts on PET-MAD, where later ones have 112."], "first_starts_that_became_something_else_on_PET-MAD": {"Cu* + CH3*": 4}, "formation_energy_eV": {"reaction": "Cu(solid) + CH4(g) → Cu(CH3)* + 0.5 H2(g)", "rev-vdW-DF2": 0.53, "r²SCAN+rVV10": 0.39, "optB88-vdW": 0.55, "RPBE": 0.79, "range": "0.40 eV, 71% of their mean size (0.16 eV without RPBE)", "signs": "agree"}, "in_rev-vdW-DF2": {"bonded": "Cu to 5 Al and 1 Cu; C to 1 Al", "bonds_to_the_slab_Å": {"Cu1–Al(s)": [2.4, 2.5, 2.55, 2.64, 2.73], "Cu1–Cu(s)": [2.53], "C2–Al(s)": [2.07]}, "own_bonds_Å": {"Cu1–C2": 2.29, "C2–H3": 1.1, "C2–H4": 1.12, "C2–H5": 1.1}, "bader_charge_e": -1.39, "bader_charges_e": {"Cu1": -0.76, "C2": -0.7, "H3": 0.03, "H4": 0.0, "H5": 0.03}, "work_function_eV": {"clean": 4.6, "with_it": 4.39}, "d_band_centre_of_the_bonded_atoms_when_clean_eV": -3.3, "largest_move_of_a_slab_atom_Å": 0.18, "structure_Å": "Cu1 0.00 0.00 0.34; C2 -1.17 -1.25 1.86; H3 -1.99 -0.84 2.45; H4 -0.26 -0.67 2.18; H5 -0.94 -2.28 2.18; Al(s) 0.40 0.38 -2.00; Al(s) 1.44 -2.07 -0.72; Al(s) -1.67 1.82 -0.61; Cu(s) 2.45 0.24 -0.26; Al(s) -2.01 -1.45 -0.02; Al(s) 1.04 2.31 0.04"}, "run_times": ["a search for a fragment's poses with the learned potential PET-MAD (77 atoms): 221 s on 16 vCPUs (Intel Xeon).", "relaxations with a learned potential, and not DFT (77 atoms): 16 s on one shared H100.", "rev-vdW-DF2 relaxation of a slab, 3 runs (72 to 77 atoms): 53 to 187 s each on 16 vCPUs (AMD EPYC, Intel Xeon).", "rev-vdW-DF2 single point on a slab, with a search for lower electronic states, 3 runs (72 to 77 atoms): 18 to 424 s each on 16 vCPUs (AMD EPYC, Intel Xeon).", "r²SCAN+rVV10 single point on a slab, with a search for lower electronic states, 2 runs (72 to 77 atoms): 152 to 326 s each on 16 vCPUs (Intel Xeon).", "optB88-vdW single point on a slab, with a search for lower electronic states, 2 runs (72 to 77 atoms): 28 to 52 s each on 16 vCPUs (AMD EPYC, Intel Xeon).", "RPBE single point on a slab, with a search for lower electronic states, 2 runs (72 to 77 atoms): 21 to 75 s each on 16 vCPUs (AMD EPYC, Intel Xeon).", "rev-vdW-DF2 force constants of an adsorbate by finite differences in the DFT code (77 atoms): 339 s on 16 vCPUs (AMD EPYC)."]}